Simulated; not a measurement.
{"formula": "ThNi4Cd", "space_group": "F-43m", "property": "Bader charges", "method": {"name": "r²SCAN, with Bader's analysis of the density", "program": "our DFT code", "known_error": "In our tests on over 100 crystals, our DFT code's and VASP's mean charges of an element differed by 0.01 e in the median, and by about 0.3 e at most, in perchlorates, where our DFT code's match a calculation with all the electrons."}, "notes": ["A Bader charge is not an oxidation state: in a salt it's usually smaller, and in an alloy it also counts how the atoms share the space.", "Our own script averages the atoms' charges, and gives any maximum of the density on a bond between two like atoms of a non-metal or metalloid to those atoms.", "Electrons between the atoms, as in an electride, count as an atom's unless the density has a maximum there.", "The values leave out spin–orbit coupling."], "structure": {"cell": {"a": 7.092}, "sites": [["Th", "4a", 0, 0, 0], ["Ni", "16e", 0.6234, 0.6234, 0.6234], ["Cd", "4c", 0.25, 0.25, 0.25]], "relaxed_in": "r²SCAN", "starting_structure": "a calculated one from the Open Quantum Materials Database"}, "values": {"mean_charges_e": {"Th": 1.58, "Ni": -0.41, "Cd": 0.07}, "mean_basin_volumes_Å3": {"Th": 19.6, "Ni": 13.2, "Cd": 16.8}}, "ground_state": {"method": "r²SCAN", "program": "our DFT code", "energy_above_hull_meV_per_atom": 6, "magnetic_order": "none"}, "run_times": {"this_property": ["Our DFT code, r²SCAN single point with Bader charges (6 atoms, 1,024 k-points): 19 s on 4 vCPUs (Intel Xeon)."]}}